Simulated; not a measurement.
{"formula": "BeAl2SiN4", "space_group": "I-42m", "property": "point defect", "of": {"defect": "Al on Si's site"}, "method": {"name": "HSE06 supercell at one k-point, with the atoms held where r²SCAN left them after a search in PBEsol, and corrected for its size", "program": "VASP 6.6.1, with our DFT code for the band gap and the permittivities, and pydefect 0.10.1 for the correction", "known_error": "This sort of defect wasn't checked systematically, but donors' levels deeper than 0.1 eV were 0.3 eV from measured ones on average, and anion vacancies' 0.5 eV; it binds localised holes less deeply than our study in r²SCAN, by up to 2 eV in the widest gaps."}, "notes": ["Charges from +3 to −1 were calculated, in a supercell of 96 atoms whose images lie 9.9 Å apart. There, at one mean-value k-point, away from Γ, VASP relaxed 16 defect structures with PBEsol, and then, with r²SCAN, the best at each charge that the defect held. A relaxation stops, often at its first step in the second functional, once it is predicted to gain under 4 meV more in the first or 8 meV in the second, and that gain is counted. One that runs out of steps may have up to 50 meV left. The size correction (after Kumagai and Oba) uses a static permittivity of 8.1 to 8.8 by axis.", "Only the nearest neighbours are listed, so longer bonds may be left out.", "The remaining notes are on the crystal's structure and ground state.", "The gap in r²SCAN is typically 20 to 30% too narrow, by our tests."], "caution": "Some of these results are doubtful; see the notes after them.", "values": {"host_band_gap_eV": 4.69, "stable_charges": [0, -1], "further_charges_may_be_stable": true, "transition_levels": [{"charges": "0/-1", "above_valence_band_eV": null, "below_conduction_band_eV": null}]}, "structure": {"cell": {"a": 4.22, "c": 8.446}, "sites": [["Be", "2a", 0, 0, 0], ["Al", "4d", 0, 0.5, 0.25], ["Si", "2b", 0, 0, 0.5], ["N", "8i", 0.2435, 0.2435, 0.3831]], "relaxed_in": "r²SCAN", "starting_structure": "a calculated one from the Alexandria database"}, "ground_state": {"method": "r²SCAN", "program": "our DFT code", "energy_above_hull_meV_per_atom": 50, "magnetic_order": "none"}, "notes_on_the_results": {"notes": ["VASP then ran HSE06 on two of the defect's structures and on the perfect cell, with the atoms held. Those are the states that were stable in r²SCAN or might become so, and the hybrid hasn't tested any other charge. The valence-band top is the perfect cell's highest level, moved by r²SCAN's step from its k-point to the true top, and the gap of 4.7 eV is HSE06's by our DFT code.", "As the Fermi level rises through the gap, the defect's charge goes from 0 to −1. (0/−1) isn't settled: at a charge of 0, the study in r²SCAN, with self-interaction taken out, traps its hole, and the hybrid binds it less than that study does, and by under 0.6 eV if at all, on a structure from that study. It isn't known whether the defect can turn positive.", "Counting from the valence-band top, the study from r²SCAN's energies, in the same gap, has (0/−1) at 0.90 eV. That study's energy at a charge of 0 isn't plain r²SCAN's, whose self-interaction tends to spread a carrier. The trapped hole's energy is taken from its orbital, as calculated in the same structure without that carrier.", "At a charge of −1, it has 4 N at 1.87 Å, where Si had 4 N at 1.76 Å.", "With self-interaction taken out, the study in r²SCAN traps a hole 0.90 eV from the valence-band top, at a charge of 0. Methods can differ by half an eV or more on such a carrier, even on one structure.", "These further numbers aren't settled. A state at a charge of 0 isn't counted, since a carrier is bound less than in r²SCAN with its self-interaction taken out. If it is counted, then by HSE06's own states, at 0 and −1, (0/−1) lies 0.56 eV above the valence-band top. The energy of so spread a hole depends on the cell. At its one k-point, the perfect crystal's highest filled level lies 0.12 eV below the valence-band top, and the hole gains up to 0.14 eV by exchange with itself.", "No starting structure put a second hole into the first one's distortion, so a state with two may lie lower than any here, which would deepen its level or add one.", "HSE06 often makes so wide a gap too narrow, by a few tenths of an eV or, in the widest, by over 2 eV, so levels may lie further from one edge or both than is given, and one just inside the true gap may be missed."]}, "run_times": {"this_property": ["Our DFT code, r²SCAN single point (8 atoms, 128 k-points): 5 s on 4 vCPUs (Intel Xeon 6975P-C).", "Our DFT code, HSE06 single point with band energies (8 atoms, 75 k-points, bands at 1 k-point): 6 s on 16 vCPUs (Intel Xeon Platinum 8488C).", "Our DFT code, r²SCAN single point with band energies (8 atoms, 245 k-points, bands at 4 k-points): 7 s on 4 vCPUs (Intel Xeon Platinum 8259CL).", "Our DFT code, r²SCAN DFPT Γ-point phonons, permittivity and Born charges with their ground state (8 atoms, 128 k-points, further k-points of its own for the field's response): 20 s on 4 vCPUs (Intel Xeon Platinum 8124M).", "pydefect, finite-size charge corrections, 26 runs: 2 to 4 s each on 4 vCPUs, summing to 60 s.", "Its runs, timed or not, include those on the perfect crystal, and the semilocal search for the defect's structures."]}}